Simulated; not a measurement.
{"formula": "Sr2MgPtO6", "space_group": "R-3", "property": "dielectric response", "method": {"name": "PBEsol+U (U = 2.5 eV on Pt) perturbation theory, at 0 K", "program": "dft", "known_error": "In our tests of PBEsol on magnetic insulators, nearly all with a U, the electronic permittivity was typically 17% above the measured one (17 crystals, whose mean errors ran from 5 to 40%), and the static one typically 15% off, mostly too high, and at worst by about 43% (19, many measured at room temperature), but no tested crystal had a moment on a 4d or 5d metal."}, "notes": ["HSE06, or a U, can also open a gap in a crystal that is really a metal, and an insulator's response then doesn't apply to it.", "The remaining notes are on the crystal's structure and ground state.", "Without a U, r²SCAN can turn an insulating oxide or halide with moments into a metal.", "The magnetic orders were compared without spin–orbit coupling, which is strong on Pt, and can change which is lowest.", "r²SCAN can give a metal moments that are too large, or that the real one lacks, and can choose the wrong order."], "caution": "Some of these results are doubtful; see the notes after them.", "structure": {"cell": {"a": 5.608, "c": 13.559}, "sites": [["Sr", "6c", 0, 0, 0.25], ["Mg", "3a", 0, 0, 0], ["Pt", "3b", 0, 0, 0.5], ["O", "18f", 0.0088, 0.4626, 0.2485]], "relaxed_in": "r²SCAN", "starting_structure": "a calculated one from the Open Quantum Materials Database"}, "values": {"static_permittivity": null, "electronic_permittivity": null, "ionic_permittivity": null, "refractive_index": null, "principal_refractive_indices": null, "birefringence": null, "reflectance_below_the_gap": null, "electronic_polarisability_Å3_per_formula_unit": null, "static_permittivity_tensor": null, "electronic_permittivity_tensor": null, "born_charges_e": null, "infrared_active_frequencies_cm-1": null, "permittivity_that_each_adds": null, "other_optical_frequencies_cm-1": null, "highest_polar_longitudinal_frequency_cm-1": null}, "ground_state": {"method": "r²SCAN", "program": "dft", "energy_above_hull_meV_per_atom": 0, "magnetic_order": "ferromagnetic", "kind_of_order_is_decided_in_this_method": false}, "notes_on_the_results": {"notes": ["No permittivity is given. In r²SCAN the gap is under 0.3 eV, so the crystal was relaxed again in PBEsol+U, with a U of 2.5 eV on Pt. These results are for that crystal, and the structure that is given is the one from which it began. The new cell is 1.0% smaller. In PBEsol+U the crystal has no gap, so it screens a steady field completely.", "The crystal has no gap in r²SCAN, and a separate run found one of 0.44 eV in HSE06. That gap is without spin–orbit coupling, which could narrow or close it.", "The remaining notes are on the crystal's structure and ground state.", "The magnetic order is undecided, since the lowest states are too close to rank with confidence.", "By the formula's charges, its Pt has four 5d electrons, and in an octahedron spin–orbit coupling usually leaves such an ion with no moment (J = 0). So the real crystal may well have no moments on Pt, and no order of them. In our tests K₂OsBr₆ and Ba₂YIrO₆ kept their moments even with the coupling, though both are really non-magnetic (Warzanowski et al., doi:10.1103/PhysRevB.108.125120, 2023; and Hammerath et al., arXiv:1707.06027, 2017)."]}, "run_times": {"this_property": ["PBEsol+U single point, 6 runs (10 atoms, spin-polarised): from 4 s (4×4×4 k-mesh) to 10 s (50 k-points, light settings) on 4 vCPUs (AMD EPYC), summing to 39 s.", "PBEsol+U single point (10 atoms, 9×9×9 k-mesh, spin-polarised): 8 s on 16 vCPUs (AMD EPYC).", "PBEsol+U search for the lowest filling of the orbitals, 2 runs (10 atoms, 3×3×3 k-mesh, spin-polarised, light settings): 3 to 15 s each on 4 vCPUs (AMD EPYC).", "PBEsol+U relaxation (10 atoms, 7×7×7 k-mesh, spin-polarised, 5 steps): 9 s on 16 vCPUs (Intel Xeon).", "PBEsol+U single point with band energies, 2 runs (10 atoms, 9×9×9 k-mesh, spin-polarised): 9 s (bands at 7 k-points) and 19 s (bands at 294 k-points) on 16 vCPUs (AMD EPYC).", "Together these used 16 vCPU-minutes."]}}